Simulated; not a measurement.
{"formula": "PtF4", "space_group": "P2_12_12_1", "property": "orbital make-up of the electronic states", "method": {"name": "r²SCAN, with Löwdin's projections of the states", "program": "our DFT code", "known_error": "In our tests on 61 crystals, our DFT code and VASP agreed within 0.05 eV on a centre and 1 point on a share nine times in ten, but another choice of orbitals often changes a share by 10 to 60% of itself, and typically moves a centre by 0.1 eV, or by 0.3 for an early metal's d and 0.7 for a metal's p."}, "notes": ["Our DFT code projects the states on free atoms' orbitals, made orthogonal by Löwdin's method, and our own script averages over energy, so counts and shares are approximate.", "A shell's centre is the mean energy of the middle 80% of its filled states, over all its element's atoms, and its marks are the means around their 10% and 90% points. Its count includes its share of the bonds, so a formally empty shell has one too.", "What a shell has below the lowest energy that is counted, as in the 2s bands of N, O and F, is left out, so its count can be short.", "Energies are from the valence-band top, and states are counted down to −12 eV. A shell may have gaps between its marks, so its centre is a mean and needn't be a level. Weight in a distant band can pull a mark far out, and the centre too.", "The shares of the highest filled and the lowest empty state are means over any states that are degenerate with them. Those within 0.3 eV can differ, since a flatter band nearby can outweigh that state.", "The rest of the states lies in shells that aren't named, such as most elements' outer s, or in no orbital, as between the atoms. Most metals' empty p shells aren't projected on, so their neighbours' counts and shares take in part of that weight.", "These states are calculated without spin–orbit coupling, which would split Pt 5d.", "The remaining notes are on the crystal's structure and ground state.", "In our tests on compounds of Rh, Ir, Pd, Pt or Au with oxygen or a halogen, the gap in r²SCAN was typically 30 to 50% narrower than HSE06's, which may itself be too wide.", "With spin–orbit coupling a gap in r²SCAN is usually too narrow, so it needn't be nearer the real one than the gap without."], "values": {"filled_shells": {"Pt 5d": {"electrons_per_atom": 7.4, "centre_eV": -3.53, "lower_mark_eV": -7.1, "upper_mark_eV": -0.3}, "F 2p": {"electrons_per_atom": 5.5, "centre_eV": -3.77, "lower_mark_eV": -6.9, "upper_mark_eV": -0.9}}, "shares_within_0.3_eV_of_the_valence_band_top_percent": {"F 2p": 54, "Pt 5d": 45, "the rest": 1}, "shares_within_0.3_eV_of_the_conduction_band_bottom_percent": {"Pt 5d": 58, "F 2p": 35, "the rest": 7}, "shares_of_the_highest_filled_state_percent": {"F 2p": 57, "Pt 5d": 42, "the rest": 1}, "shares_of_the_lowest_empty_state_percent": {"Pt 5d": 60, "F 2p": 33, "the rest": 7}}, "structure": {"cell": {"a": 5.485, "b": 4.946, "c": 9.224}, "sites": [["Pt", "4a", 0.117, 0.0922, 0.1295], ["F", "4a", 0.0897, 0.7679, 0.5302], ["F", "4a", 0.1147, 0.7772, 0.0162], ["F", "4a", 0.1717, 0.0695, 0.7628], ["F", "4a", 0.1475, 0.4316, 0.2574]], "relaxed_in": "r²SCAN", "starting_structure": "a calculated one from the Open Quantum Materials Database"}, "ground_state": {"method": "r²SCAN", "program": "our DFT code", "energy_above_hull_meV_per_atom": 49, "magnetic_order": "none"}, "notes_on_the_results": {"notes": ["The remaining notes are on the crystal's structure and ground state.", "The crystal lies 49 meV per atom above another structure of this formula, a measured one (COD 4030430) in space group Fdd2."]}, "run_times": {"this_property": ["Our DFT code, r²SCAN single point with density of states (20 atoms, 75 k-points, 660-point k-mesh for the density of states): 31 s on 16 vCPUs (AMD EPYC)."]}}